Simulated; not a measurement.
{"formula": "YScOSe2", "space_group": "P4/nmm", "property": "band gap", "method": {"name": "HSE06, without phonons or spin–orbit coupling, but for the values that name the coupling", "program": "dft", "known_error": "In our tests on 27 semiconductors to which it gave under 1 eV, HSE06 missed the measured gap by 0.2 eV on average."}, "notes": ["HSE06's band edges were sought on its k-mesh, at points where the ground state's bands lie at or near their edges, and where its own levels pointed to a narrower gap. So a place that symmetry doesn't fix is usually taken from those bands, and is only rough.", "The change that spin–orbit coupling makes to the gap is from HSE06 made self-consistent with it.", "Coordinates of k are in the reciprocal axes of the conventional cell."], "structure": {"origin_choice": 2, "cell": {"a": 3.865, "c": 13.837}, "sites": [["Y", "2c", 0.25, 0.25, 0.0808], ["Sc", "2c", 0.25, 0.25, 0.6204], ["O", "2a", 0.75, 0.25, 0], ["Se", "2c", 0.25, 0.25, 0.4105], ["Se", "2c", 0.25, 0.25, 0.7984]], "relaxed_in": "r²SCAN", "starting_structure": "a calculated one from the Alexandria database"}, "values": {"band_gap_eV": 0.51, "gap_type": "indirect", "valence_top_at": "near k = (0.36, 0, 0.05)", "conduction_bottom_at": "Γ", "least_direct_gap_eV": 0.61, "least_direct_gap_at": "Γ", "band_gap_with_spin_orbit_eV": 0.48, "gap_type_with_spin_orbit": "direct", "valence_top_with_spin_orbit_at": "Γ", "least_direct_gap_with_spin_orbit_eV": 0.48}, "ground_state": {"method": "r²SCAN", "program": "dft", "energy_above_hull_meV_per_atom": 88, "band_gap_eV": 0.11, "magnetic_order": "none"}, "run_times": {"this_property": ["HSE06 single point with band energies, 4 runs (10 atoms): from 16 s (98 k-points, bands at 3 k-points) to 19 s (98 k-points, bands at 5 k-points) on 16 vCPUs (AMD EPYC), summing to 68 s.", "r²SCAN+SOC single point with band energies (10 atoms, 64 k-points, with a search for the band edges over many further k-points): 6 s on 16 vCPUs (AMD EPYC).", "HSE06+SOC single point with band energies, 2 runs (10 atoms, 50 k-points): 55 s (bands at 1 k-point) and 1.8 min (bands at 3 k-points) on 16 vCPUs (AMD EPYC).", "Together these used 63 vCPU-minutes."]}}